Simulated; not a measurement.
{"formula": "Mg5Ir6Sn", "space_group": "Cmmm", "property": "band gap", "method": {"name": "HSE06, without phonons or spin–orbit coupling", "program": "dft", "known_error": "In our tests HSE06 closed several narrow gaps, of up to 0.3 eV, and an optical one of 0.75 eV. A zero can also be false where the real crystal has a lower symmetry."}, "values": {"band_gap_eV": 0.0, "band_gap_with_spin_orbit_eV": null}, "structure": {"cell": {"a": 4.404, "b": 13.198, "c": 6.21}, "sites": [["Mg", "2a", 0, 0, 0], ["Mg", "4i", 0, 0.3341, 0], ["Mg", "4j", 0, 0.3303, 0.5], ["Ir", "4l", 0, 0.5, 0.2488], ["Ir", "8n", 0, 0.1668, 0.2478], ["Sn", "2d", 0, 0, 0.5]], "relaxed_in": "r²SCAN", "starting_structure": "a calculated one from the Alexandria database"}, "ground_state": {"method": "r²SCAN", "program": "dft", "energy_above_hull_meV_per_atom": 39, "band_gap_eV": 0.0, "band_gap_with_spin_orbit_eV": 0.0, "magnetic_order": "none"}, "notes_on_the_results": {"notes": ["HSE06 with spin–orbit coupling wasn't run, since so plain a metal would have no gap with it either.", "The remaining notes are on the crystal's structure and ground state.", "Spin–orbit coupling takes the ground state's density of states at the Fermi level from 0.36 to 0.46 per eV per atom."]}, "run_times": {"this_property": ["HSE06 single point with band energies (12 atoms, 72 k-points, bands at 9 k-points): 36 s on 16 vCPUs (AMD EPYC)."]}}